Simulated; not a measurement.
{"formula": "Pd2PbBi", "space_group": "Cm", "property": "relaxed structure and formation energy", "method": {"name": "r²SCAN", "program": "dft", "known_error": "On compounds other than oxides and halides in our tests, it missed measured formation enthalpies by 0.06 eV per atom and volumes by 1.6% on average. Its competing phases and elements may have used one too. Put on one zero, their energies agreed within 0.13 meV per atom in nine of ten, but about one magnetic run in fifty ended in another state."}, "notes": ["The values with spin–orbit coupling rest on a further run, with no atom moved. All the others leave it out. In our tests on four compounds of Pb, formation energies lay 0.12 eV per atom below measured enthalpies on average without the coupling, and 0.03 below with it.", "The hull is built from a list of measured and predicted phases of these elements, in the same method. Most of those were relaxed by a learned potential and then loosely by DFT, which in a few left the potential's cell as it was.", "In our tests the cohesive energies of 22 transition metals missed by 0.4 eV per atom on average, and a compound carries its elements' errors in proportion.", "Without spin–orbit coupling, which lowers free atoms of Tl, Pb, Bi and Po, the cohesive energy is too high.", "The states at the Fermi level are averaged over about 0.1 eV.", "A label such as Pd1 counts that element's sites, in the structure's order."], "values": {"formation_energy_eV_per_atom": -0.28, "energy_above_hull_meV_per_atom": 15, "cohesive_energy_eV_per_atom": 3.6, "band_gap_eV": 0.0, "states_at_fermi_level_per_eV_per_atom": 0.34, "unenhanced_sommerfeld_coefficient_mJ_per_K2_per_mol_of_atoms": 0.81, "density_g_per_cm3": 12.34, "volume_Å3_per_atom": 21.17, "magnetic_order": "none", "formation_energy_with_spin_orbit_eV_per_atom": -0.226, "band_gap_with_spin_orbit_eV": 0.0, "states_at_fermi_level_with_spin_orbit_per_eV_per_atom": 0.38, "dimensions_of_bonding": 3, "is_polar": true, "nearest_neighbours_Å": {"Pd–Pb": 2.85, "Pd–Pd": 2.85, "Pd–Bi": 2.87}, "neighbours": {"Pd1": "3 Pb (1 at 2.87, 1 at 2.92 and 1 at 3.16 Å), 3 Pd (2 at 2.89 and 1 at 2.99 Å) and 4 Bi (2 at 2.89 and 2 at 2.95 Å)", "Pd2": "3 Pb (1 at 2.85, 1 at 2.91 and 1 at 3.37 Å), 3 Pd (2 at 2.85 and 1 at 2.99 Å) and 4 Bi (2 at 2.87 and 2 at 2.96 Å)", "Pd3": "2 Pd at 2.85 and 2.89 Å, 4 Pb (2 at 2.90, 1 at 2.91 and 1 at 2.92 Å) and 3 Bi (1 at 2.96, 1 at 2.97 and 1 at 3.04 Å)", "Pb1": "7 Pd at 2.85 to 2.92 Å, 1 Pb at 3.52 Å and 2 Bi at 3.57 Å", "Pb2": "7 Pd at 2.90 to 3.37 Å, 1 Pb at 3.52 Å and 4 Bi (2 at 3.58 and 2 at 3.59 Å)", "Bi": "7 Pd at 2.87 to 3.04 Å and 3 Pb (1 at 3.57, 1 at 3.58 and 1 at 3.59 Å)"}, "shortest_distances_of_other_pairs_Å": {"Bi–Bi": 3.66}, "lowest_mixture_of_other_formulas": [{"formula": "Pd3PbBi2", "space_group": "Cmcm", "share_of_atoms": 0.75, "formation_energy_eV_per_atom": -0.296, "structure_is_by_analogy": true}, {"formula": "PdPb", "space_group": "Pnma", "share_of_atoms": 0.25, "formation_energy_eV_per_atom": -0.289, "structure_is_by_analogy": true}], "energy_above_that_mixture_meV_per_atom": 14}, "structure": {"cell": {"a": 7.271, "b": 8.727, "c": 5.625, "beta": 108.38}, "sites": [["Pd", "2a", 0, 0, 0], ["Pd", "2a", 0.4081, 0, 0.9884], ["Pd", "4b", 0.0466, 0.2566, 0.3382], ["Pb", "2a", 0.3189, 0, 0.4573], ["Pb", "2a", 0.8335, 0, 0.455], ["Bi", "4b", 0.1814, 0.2751, 0.8926]], "relaxed_in": "r²SCAN", "before_relaxation": {"source": "a calculated one from the Materials Project", "space_group": "Cm", "cell": {"a": 7.284, "b": 8.722, "c": 5.626, "beta": 108.29}, "sites": [["Pd", "2a", 0, 0, 0], ["Pd", "2a", 0.4062, 0, 0.9885], ["Pd", "4b", 0.0466, 0.2571, 0.3379], ["Pb", "2a", 0.3176, 0, 0.4579], ["Pb", "2a", 0.8334, 0, 0.4567], ["Bi", "4b", 0.182, 0.2756, 0.8932]]}}, "notes_on_the_results": {"notes": ["DFT reaches this structure both by itself and after a learned potential has taken the relaxation's first steps. No distortion of lower symmetry was looked for, except any that an order of spins or orbitals brings, so the crystal may be unstable against one.", "The formation energy is relative to fcc Pd (ferromagnetic in r²SCAN, unlike the real metal; the moments lower it by about 10 meV per atom), fcc Pb and rhombohedral Bi.", "The crystal lies 15 meV per atom above another structure of this formula, one built by analogy with a form of Pd₂SnBi, in space group Pmmn. That structure has a formation energy of −0.295 eV per atom and 22.3 Å³ per atom, and is listed with 8 atoms in its primitive cell. On its own mesh of k-points, that structure's gap is zero in r²SCAN.", "No lower state came from starting with parallel spins."]}, "run_times": {"relaxation_and_ground_state": ["r²SCAN single point, 5 runs (8 atoms): from 16 s (200 k-points, light settings) to 31 s (200 k-points, spin-polarised, light settings) on 4 vCPUs (AMD EPYC), summing to 2.0 min.", "r²SCAN single point (8 atoms, 576 k-points): 16 s on 16 vCPUs (AMD EPYC).", "r²SCAN relaxation (8 atoms, 294 k-points, 6 steps): 26 s on 16 vCPUs (AMD EPYC).", "r²SCAN relaxation (8 atoms, 96 k-points, 3 steps): 19 s on 4 vCPUs (AMD EPYC).", "r²SCAN single point with band energies (8 atoms, 270 k-points, bands at 366 k-points): 60 s on 16 vCPUs (Intel Xeon).", "r²SCAN single point with density of states (8 atoms, 5×5×5 k-mesh, 10×10×10 k-mesh for the density of states): 23 s on 16 vCPUs (AMD EPYC).", "r²SCAN+SOC single point with density of states (8 atoms, 5×5×5 k-mesh, 10×10×10 k-mesh for the density of states): 63 s on 16 vCPUs (AMD EPYC).", "Together these used 59 vCPU-minutes."]}}